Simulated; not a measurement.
{"material": "Ru(0001) on Sc-ended ScB₂(0001) (aluminium diboride structure)", "family": "metal films on borides", "design": {"metal": "Ru(0001)", "substrate": "ScB2(0001):Sc"}, "interface": "Ru(0001) on Sc-ended ScB₂(0001) (aluminium diboride structure)", "metal_structure": "hcp", "model": "A clean film on a clean face, at 0 K. It is strained to a common cell with at least six of its atoms to a layer, and never to a smaller one or a multiple of that, even where the two lattices match, so it usually meets the face at many different sites. The work of adhesion is the work to part them, or twice the metal's surface energy if that is less. The contact angle follows from it by the Young–Dupré equation.", "method": "r²SCAN+rVV10 with PAW at 450 eV, in the DFT code. The learned potential PET-MAD searched for the face's reconstruction and the film's placing, and DFT relaxed the lowest that it found, with the ceramic's lower half held and the film's outer layers rigid. There is no dipole correction. Each material's crystal and surface energy, and an insulator's band edges, were calculated once beforehand, and aren't among this design's timed runs.", "check_against_measurements": {"summary": "The work of adhesion was compared with published wetting, mostly read at second hand (Samsonov 1973, Passerone 2006 and 2007, and others). Nearly all is of liquid drops, whose works were divided by 0.78, the median ratio of the liquids' measured tensions to the calculated surface energies. On 18 pairs, changes were 1.21 J/m² off, against 1.36 for predicting none. All 18 were calculated to wet fully, though 13 were measured at over 90°, perhaps on oxidised faces. Each value is then twice the metal's surface energy, whatever the substrate. With one disputed pair, Cu on TiB₂, the method is no better than predicting no change. The height is unchecked. Those pairs are all on TiB₂, ZrB₂ and HfB₂, so the other borides are unchecked, as are films of Sb, Bi and compounds.", "properties": {"work of adhesion": {"bar": "missed, with an error in a change of 1.21 J/m² where at most 0.45 was allowed, and 55% of signs right where 80% were needed", "least_change_taken_as_resolved": "1.3 J/m²"}}}, "known_limit": "The work to part is the strained film's, while the metal's surface energy is the unstrained one. The contact angle, the cap on the work of adhesion and any interface energy therefore mix the two, and may be biased where the strain changes the film's area by over 5%, as it does in this cell. The size of that bias wasn't calculated.", "warnings": ["This face's ending names its highest atoms, or an ionic crystal's highest cation, which needn't make up its whole outer plane."], "work_of_adhesion_J_per_m2": 4.68, "work_to_part_J_per_m2": 4.68, "work_to_part_before_sides_relax_J_per_m2": 4.89, "work_to_part_by_PET_MAD_J_per_m2": 4.17, "given_back_as_sides_relax_J_per_m2": {"film": 0.16, "ceramic": 0.05}, "contact_angle_degrees": 64, "metal_surface_energy_J_per_m2": 3.24, "ceramic_surface_energy_mean_of_both_faces_J_per_m2": 3.67, "first_layer_above_highest_ceramic_atom_angstrom": 2.3, "first_layer_to_nearest_ceramic_atom": {"Ru–B": {"least_angstrom": 4.09, "mean_angstrom": 4.15, "film_atoms": 9, "film_atoms_near_the_least": 9, "near_means_within_angstrom": 0.35}, "Ru–Sc": {"least_angstrom": 2.51, "mean_angstrom": 2.64, "film_atoms": 9, "film_atoms_near_the_least": 9, "near_means_within_angstrom": 0.35}}, "in_the_top_angstrom_of_a_cell_of_the_bare_face": "1 Sc", "area_angstrom2": 59.7, "film_principal_strains": [0.0271, 0.0271], "angle_as_laid_between_film_shortest_in_plane_bond_and_face_shortest_repeat_degrees": 19.1, "k_mesh": [4, 4, 1], "crystals": ["ScB₂ is indexed in P6/mmm, with a = 3.139 Å, c = 3.518 Å, as DFT relaxed it. It started from the Crystallography Open Database's entry 1510831, which PET-MAD relaxed first."], "structure_relaxed_by_PET_MAD": {"cell_angstrom": [[-7.849, 2.719, 0.0], [1.57, -8.156, 0.0], [0.0, 0.0, 28.399]], "elements": ["B", "B", "B", "B", "B", "B", "B", "B", "B", "B", "B", "B", "B", "B", "Sc", "Sc", "Sc", "Sc", "Sc", "Sc", "Sc", "B", "B", "B", "B", "B", "B", "B", "B", "B", "B", "B", "B", "B", "B", "Sc", "Sc", "Sc", "Sc", "Sc", "Sc", "Sc", "B", "B", "B", "B", "B", "B", "B", "B", "B", "B", "B", "B", "B", "B", "Sc", "Sc", "Sc", "Sc", "Sc", "Sc", "Sc", "Ru", "Ru", "Ru", "Ru", "Ru", "Ru", "Ru", "Ru", "Ru", "Ru", "Ru", "Ru", "Ru", "Ru", "Ru", "Ru", "Ru", "Ru", "Ru", "Ru", "Ru", "Ru", "Ru", "Ru", "Ru", "Ru", "Ru", "Ru", "Ru", "Ru", "Ru", "Ru", "Ru", "Ru", "Ru", "Ru"], "positions_angstrom": [[-3.143, -3.626, 5.5], [-4.713, -0.907, 5.5], [-6.283, 1.812, 5.5], [-0.004, -3.626, 5.5], [-1.574, -0.907, 5.5], [-1.574, -6.345, 5.5], [-6.283, -3.626, 5.5], [-1.57, -4.535, 5.5], [-3.14, -1.816, 5.5], [-4.71, 0.903, 5.5], [-6.279, -1.816, 5.5], [-0.0, -1.816, 5.5], [-0.0, -7.254, 5.5], [-4.71, -4.535, 5.5], [-3.141, -5.439, 7.097], [-4.711, -2.72, 7.097], [-6.28, -0.002, 7.097], [-0.002, -5.439, 7.097], [-1.571, -2.72, 7.097], [-3.141, -0.002, 7.097], [-0.002, -0.002, 7.097], [-3.139, -3.625, 8.917], [-4.709, -0.906, 8.917], [-6.279, 1.812, 8.917], [-0.0, -3.625, 8.917], [-1.57, -0.906, 8.917], [-1.57, -6.344, 8.917], [-6.279, -3.625, 8.917], [-1.57, -4.531, 8.917], [-3.139, -1.812, 8.917], [-4.709, 0.906, 8.917], [-6.279, -1.812, 8.917], [-0.0, -1.812, 8.917], [-0.0, -7.25, 8.917], [-4.709, -4.531, 8.917], [-3.14, -5.43, 10.678], [-4.713, -2.717, 10.676], [-6.277, 0.004, 10.673], [-0.0, -5.436, 10.671], [-1.571, -2.715, 10.671], [-3.14, 0.003, 10.669], [0.002, 0.0, 10.677], [-3.151, -3.61, 12.463], [-4.71, -0.897, 12.449], [-6.263, 1.816, 12.471], [0.002, -3.622, 12.455], [-1.574, -0.916, 12.449], [-1.56, -6.341, 12.449], [-6.286, -3.637, 12.466], [-1.564, -4.516, 12.452], [-3.145, -1.809, 12.454], [-4.698, 0.915, 12.458], [-6.287, -1.815, 12.452], [0.013, -1.824, 12.455], [-0.0, -7.257, 12.451], [-4.712, -4.53, 12.477], [-3.068, -5.384, 14.204], [-4.767, -2.676, 14.216], [-6.245, -0.002, 14.229], [-0.0, -5.441, 14.222], [-1.576, -2.704, 14.236], [-3.132, 0.0, 14.217], [1.55, -8.23, 14.204], [-8.806, -3.97, 16.534], [-9.8, 1.499, 16.542], [-6.13, -4.744, 16.639], [-9.281, -1.342, 16.559], [-7.305, 0.593, 16.577], [-11.496, -3.168, 16.641], [-6.625, -2.121, 16.56], [-12.46, 2.317, 16.543], [-11.779, -0.434, 16.607], [-10.873, 2.665, 18.636], [-10.303, -0.042, 18.653], [-8.253, 1.787, 18.653], [-9.838, -2.785, 18.647], [-7.728, -0.965, 18.654], [-13.499, 3.524, 18.662], [-7.235, -3.653, 18.655], [-12.94, 0.83, 18.647], [-12.426, -1.869, 18.678], [-8.772, -3.984, 20.771], [-9.819, 1.454, 20.771], [-6.156, -4.89, 20.771], [-9.296, -1.265, 20.771], [-7.203, 0.547, 20.771], [-11.389, -3.078, 20.771], [-6.68, -2.172, 20.771], [-12.435, 2.36, 20.771], [-11.912, -0.359, 20.771], [-10.865, 2.662, 22.898], [-10.342, -0.057, 22.898], [-8.249, 1.756, 22.898], [-9.819, -2.776, 22.898], [-7.726, -0.963, 22.898], [-13.482, 3.568, 22.898], [-7.203, -3.682, 22.898], [-12.958, 0.849, 22.898], [-12.435, -1.87, 22.898]]}, "structure_relaxed_by_DFT": {"cell_angstrom": [[-7.849, 2.719, 0.0], [1.57, -8.156, 0.0], [0.0, 0.0, 28.399]], "elements": ["B", "B", "B", "B", "B", "B", "B", "B", "B", "B", "B", "B", "B", "B", "Sc", "Sc", "Sc", "Sc", "Sc", "Sc", "Sc", "B", "B", "B", "B", "B", "B", "B", "B", "B", "B", "B", "B", "B", "B", "Sc", "Sc", "Sc", "Sc", "Sc", "Sc", "Sc", "B", "B", "B", "B", "B", "B", "B", "B", "B", "B", "B", "B", "B", "B", "Sc", "Sc", "Sc", "Sc", "Sc", "Sc", "Sc", "Ru", "Ru", "Ru", "Ru", "Ru", "Ru", "Ru", "Ru", "Ru", "Ru", "Ru", "Ru", "Ru", "Ru", "Ru", "Ru", "Ru", "Ru", "Ru", "Ru", "Ru", "Ru", "Ru", "Ru", "Ru", "Ru", "Ru", "Ru", "Ru", "Ru", "Ru", "Ru", "Ru", "Ru", "Ru", "Ru"], "positions_angstrom": [[-3.143, -3.626, 5.5], [-4.713, -0.907, 5.5], [-6.283, 1.812, 5.5], [-0.004, -3.626, 5.5], [-1.574, -0.907, 5.5], [-1.574, -6.345, 5.5], [-6.283, -3.626, 5.5], [-1.57, -4.535, 5.5], [-3.14, -1.816, 5.5], [-4.71, 0.903, 5.5], [-6.279, -1.816, 5.5], [-0.0, -1.816, 5.5], [-0.0, -7.254, 5.5], [-4.71, -4.535, 5.5], [-3.141, -5.439, 7.097], [-4.711, -2.72, 7.097], [-6.28, -0.002, 7.097], [-0.002, -5.439, 7.097], [-1.571, -2.72, 7.097], [-3.141, -0.002, 7.097], [-0.002, -0.002, 7.097], [-3.139, -3.625, 8.917], [-4.709, -0.906, 8.917], [-6.279, 1.812, 8.917], [0.0, -3.625, 8.917], [-1.57, -0.906, 8.917], [-1.57, -6.344, 8.917], [-6.279, -3.625, 8.917], [-1.57, -4.531, 8.917], [-3.139, -1.812, 8.917], [-4.709, 0.906, 8.917], [-6.279, -1.812, 8.917], [0.0, -1.812, 8.917], [0.0, -7.25, 8.917], [-4.709, -4.531, 8.917], [-3.14, -5.437, 10.66], [-4.71, -2.723, 10.662], [-6.276, 0.002, 10.659], [0.002, -5.442, 10.658], [-1.571, -2.719, 10.659], [-3.139, -0.0, 10.66], [0.004, -0.002, 10.66], [-3.151, -3.611, 12.442], [-4.704, -0.902, 12.425], [-6.261, 1.814, 12.448], [0.004, -3.626, 12.411], [-1.575, -0.913, 12.424], [-1.564, -6.347, 12.425], [-6.284, -3.644, 12.439], [-1.56, -4.521, 12.428], [-3.149, -1.812, 12.421], [-4.699, 0.915, 12.427], [-6.29, -1.814, 12.428], [0.01, -1.829, 12.432], [0.003, -7.262, 12.427], [-4.712, -4.534, 12.45], [-3.06, -5.385, 14.176], [-4.775, -2.67, 14.19], [-6.245, -0.021, 14.19], [-0.006, -5.447, 14.188], [-1.573, -2.707, 14.195], [-3.135, -0.004, 14.208], [1.546, -8.249, 14.184], [-8.809, -3.96, 16.472], [-9.796, 1.495, 16.481], [-6.131, -4.74, 16.562], [-9.284, -1.338, 16.491], [-7.304, 0.592, 16.504], [-11.506, -3.158, 16.562], [-6.629, -2.128, 16.494], [-12.474, 2.323, 16.487], [-11.786, -0.437, 16.536], [-10.875, 2.666, 18.569], [-10.334, -0.037, 18.594], [-8.251, 1.763, 18.599], [-9.83, -2.772, 18.594], [-7.732, -0.962, 18.59], [-13.486, 3.55, 18.603], [-7.234, -3.675, 18.597], [-12.958, 0.843, 18.594], [-12.441, -1.867, 18.617], [-8.777, -3.984, 20.651], [-9.824, 1.454, 20.651], [-6.161, -4.89, 20.651], [-9.3, -1.265, 20.651], [-7.207, 0.548, 20.651], [-11.393, -3.078, 20.651], [-6.684, -2.171, 20.651], [-12.44, 2.36, 20.651], [-11.916, -0.359, 20.651], [-10.87, 2.662, 22.779], [-10.347, -0.057, 22.779], [-8.254, 1.756, 22.779], [-9.824, -2.776, 22.779], [-7.73, -0.963, 22.779], [-13.486, 3.568, 22.779], [-7.207, -3.682, 22.779], [-12.963, 0.85, 22.779], [-12.44, -1.869, 22.779]]}, "run_times": ["search of a film's placings with PET-MAD (99 atoms): 38 s on 16 vCPUs (AMD EPYC).", "r²SCAN+rVV10 relaxation of a slab, 5 runs (36 to 99 atoms): 41 to 497 s each on 16 vCPUs (AMD EPYC, Intel Xeon)."]}